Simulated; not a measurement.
{"formula": "ZrRhSb", "space_group": "F-43m", "property": "Seebeck coefficient against doping and temperature", "of": {"carriers": "holes"}, "method": {"name": "Boltzmann equation at a constant relaxation time, on HSE06's bands with spin–orbit coupling, as our own script fitted them to its levels and r²SCAN's", "program": "The DFT code and BoltzTraP2 26.3.1", "known_error": "In our only tests with gaps over 1 eV in r²SCAN, on three oxides and TiCoSb, whose gaps reach 2.2 eV, it fell short of all 14 measured coefficients, typically by a third."}, "notes": ["BoltzTraP2 interpolated the bands from 142 k-points that symmetry leaves distinct, and misses further points near the edges by about 2 meV.", "In an intermetallic compound of a transition metal, HSE06 can make the gap far too wide.", "Each mass is that of one parabolic band with as many holes and the same conductivity or Seebeck coefficient.", "While one sign of carrier conducts, the coefficient depends on how the relaxation time changes with energy, and not on its length. The second set of values has scattering in proportion to the density of states, which in doped crystals missed measurements by more, nearly always falling short, and sometimes had the wrong sign.", "Doping only moves the Fermi level in the static crystal's bands, which is crude at 10²¹ per cm³. Phonon drag and polarons are left out, and whether the crystal can be so doped or so heated isn't calculated.", "The remaining notes are on the crystal's structure and ground state.", "The gap in r²SCAN is typically 20 to 30% too narrow, by our tests."], "structure": {"cell": {"a": 6.296}, "sites": [["Zr", "4a", 0, 0, 0], ["Rh", "4c", 0.25, 0.25, 0.25], ["Sb", "4b", 0.5, 0.5, 0.5]], "relaxed_in": "r²SCAN", "starting_structure": "a calculated one from the Materials Project"}, "values": {"net_doping_per_cm3": [1e+18, 1e+19, 1e+20, 1e+21], "seebeck_coefficient_microvolt_per_K": {"300 K": [501, 307, 138, 49], "600 K": [613, 416, 229, 94], "900 K": [683, 486, 294, 138]}, "seebeck_coefficient_with_scattering_by_density_of_states_microvolt_per_K": {"300 K": [433, 241, 84, 22], "600 K": [536, 340, 158, 41], "900 K": [599, 401, 212, 63]}, "conductivity_over_relaxation_time_1e18_per_ohm_m_s": {"300 K": [0.047, 0.47, 4.4, 38], "600 K": [0.043, 0.42, 4.1, 37], "900 K": [0.04, 0.39, 3.9, 35]}, "undoped_seebeck_coefficient_microvolt_per_K": {"900 K": 212}, "undoped_seebeck_coefficient_with_scattering_by_density_of_states_microvolt_per_K": {"900 K": 614}, "undoped_conductivity_over_relaxation_time_1e18_per_ohm_m_s": {"900 K": 0.0016}, "undoped_carriers_of_each_sign_per_cm3": {"900 K": 2.5e+16}, "fermi_level_below_the_valence_band_top_eV": {"300 K": [-0.08, -0.02, 0.06, 0.26], "600 K": [-0.23, -0.11, 0.02, 0.25], "900 K": [-0.4, -0.22, -0.04, 0.22]}, "conductivity_mass_in_electron_masses": {"300 K": [0.6, 0.61, 0.64, 0.75], "600 K": [0.66, 0.66, 0.68, 0.77], "900 K": [0.71, 0.71, 0.73, 0.8]}, "seebeck_mass_in_electron_masses": {"300 K": [1.1, 1.1, 1.2, 1.6], "600 K": [1.3, 1.3, 1.3, 1.7], "900 K": [1.5, 1.5, 1.5, 1.8]}, "highest_power_factor_over_relaxation_time_1e10_W_per_m_K2_s": {"300 K": 9.2, "600 K": 33, "900 K": 67}, "doping_at_that_power_factor_per_cm3": {"300 K": 8e+20, "600 K": 1e+21, "900 K": 1e+21}, "seebeck_coefficient_at_that_power_factor_microvolt_per_K": {"300 K": 56, "600 K": 94, "900 K": 138}, "with_a_coefficient_of_at_least_100_microvolt_per_K": {"highest_power_factor_over_relaxation_time_1e10_W_per_m_K2_s": {"300 K": 8.7, "600 K": 32}, "doping_at_that_power_factor_per_cm3": {"300 K": 2e+20, "600 K": 9e+20}, "seebeck_coefficient_at_that_power_factor_microvolt_per_K": {"300 K": 100, "600 K": 101}}, "gap_of_these_bands_eV": 1.49}, "ground_state": {"method": "r²SCAN", "program": "dft", "energy_above_hull_meV_per_atom": 0, "magnetic_order": "none"}, "notes_on_the_results": {"notes": ["The bands are r²SCAN's, corrected by a fit to HSE06's own levels at 58 k-points. Near the edges the fit misses a point that is left out of it by about 2 meV, on average.", "The bands have a gap of 1.49 eV, against a gap of 1.25 eV in r²SCAN with spin–orbit coupling.", "Within 0.3 eV of their top, the valence bands have maxima at Γ (one valley, shared by 2 bands) and at Γ (one valley, 0.18 eV lower).", "The undoped values hang on the gap, and the coefficient above all on the assumption that electrons and holes have the same relaxation time. At 900 K they hold only for a perfect crystal, since a real one's defects can outnumber so few carriers. At 300 and 600 K the gap is too wide for the sums to give them.", "The highest power factor is sought among the dopings of 10¹⁷ to 10²¹ per cm³ that give the coefficient the carriers' own sign, and leave the Fermi level within 0.5 eV of the gap. At 600 and 900 K it is still rising at one of those limits. At 300 and 600 K its coefficient is under 100 μV/K in size, so the carriers' own conduction of heat would leave a poor thermoelectric."]}, "run_times": {"this_property": ["r²SCAN+SOC single point with band energies, 6 runs (3 atoms, 5×5×5 k-mesh): from 6 s (bands at 7 k-points) to 15 s (bands at 95 k-points) on 4 vCPUs (AMD EPYC), summing to 55 s.", "Gaussian-process model of a hybrid's correction to the bands, 3 runs: 1 to 2 s each on 4 vCPUs (AMD EPYC), summing to 5 s.", "HSE06+SOC single point with band energies, 2 runs (3 atoms, 5×5×5 k-mesh, light settings): 25 s (bands at 28 k-points) and 25 s (bands at 20 k-points) on 16 vCPUs (AMD EPYC).", "BoltzTraP2, band interpolation and Boltzmann transport (3 atoms, 12 bands, 142 irreducible k-points): 12 s on 4 vCPUs (AMD EPYC).", "BoltzTraP2, band interpolation and search for valleys (3 atoms, 12 bands, 142 irreducible k-points): 7 s on 4 vCPUs (AMD EPYC).", "Together these used 19 vCPU-minutes."]}}